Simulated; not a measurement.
{"property": "XPS core-level shifts at a defect", "host": "wurtzite GaN", "formula": "GaN", "space_group": "P6_3mc", "defect": "P on a site of N", "symbol": "P_N(0)", "charge": 0, "series": ["Core-level shifts of P in wurtzite GaN", "Core-level shifts of the host's atoms around a guest on a site of N in wurtzite GaN"], "method": "Every value is calculated by DFT, and not measured, in the plane-wave PAW program VASP 6.6.1. The cell has 156 sites, on a lattice from r²SCAN in our DFT code, with one mean-value k-point, a cutoff of 410 eV, a finer grid for the density than usual and the PAW files Ga_d_GW, N and P_GW. The start is the lowest state of this charge in an earlier search of many sites, shapes and spins, in r²SCAN and HSE06. Its relaxation is in the meta-GGA r²SCAN, as a closed shell. That state's bonds, charges and core levels are used to choose at most three atoms, within 5.5 Å of the defect. On that structure, r²SCAN, the screened hybrid HSE06 and the GGA PBEsol give each one's binding energy as the difference of two total energies (ΔSCF), without and with a whole core hole. Its electron leaves the cell, the valence electrons relax, and the atoms and the other core electrons are held. The hole has no spin, and there is no spin–orbit coupling. Such an energy holds a constant of the PAW file, so only its shift is given, from a reference in the same supercell. Our own code aligns each cell with the perfect one by its far atoms' core levels, and takes out the potential of a charged defect's images, as Kumagai and Oba's point charges (Phys. Rev. B 89, 195205) in the crystal's calculated static permittivity. Bader charges are from critic2, with the smooth valence density summed in the whole density's basins, so they can differ from all-electron ones. The warm-ups start from neutral atoms' density, which in a charged cell draws a harmless warning from VASP's mixer (BRMIX).", "definitions": "A positive shift is to a higher binding energy. It's that between two peaks of one sample, with one Fermi level, in the limit of few defects. A defect that moves the Fermi level also moves all the peaks together, which isn't counted. A charged defect's own potential is counted, with no screening by free carriers or by a nearby defect of the other sign. The initial-state part is from the Kohn–Sham core level in the ground state, and the screening part is the rest, which is negative where the electrons screen the hole better than at the reference. The final state is the one that an SCF with a closed shell reached, and there are no satellites, widths or intensities. Few atoms lie beside a dilute defect, so a shift doesn't show that its peak could be seen. A small v is a vacancy.", "lab_check": "This method missed its lab check, whose mark was a mean miss of 25%. On 36 shifts of a host's atom with one or two known bonds changed, r²SCAN's mean miss was 0.63 eV, or 56% of the measured shifts' mean size (59% in HSE06 and 52% in PBEsol). Of the 34 that were measured at 0.3 eV or more, it gave 33 the right sign and 1 almost no shift, but it gave the smaller shift of Si–H in silicon the wrong sign. All are lines of O, C, Si, Ge or As, so no metal's line was checked, and none was measured at a lone defect in a bulk crystal. They are of the same bond at a surface, at an interface or in a film, where its strain, screening and charge differ. Our shift was too large in 13 of the 14 where our defect was charged (mostly O–H), and too small in 15 of the 22 where it was neutral. On 6 shifts between two forms of a guest, mostly in heavily doped or implanted samples, r²SCAN's mean miss was 2.55 eV (89%), with every sign right. Most of that miss is from two shifts in SiO₂ between forms of opposite charge, which it made about 2.5 times too large.", "known_error": "In our tests in r²SCAN, a cell about twice as large moved 35 shifts at 16 charged defects by a mean 0.02 eV (1.5% of their mean size) and at most 0.08, and 12 shifts at 6 neutral ones by a mean 0.04 eV (6%) and at most 0.15, at a deep defect in silicon. A cutoff of 600 eV with harder PAW files for the light elements moved 20 shifts by a mean 0.01 eV (0.7%). Like atoms' core levels in the perfect cells differ by up to 0.04 eV, and mostly by under 0.01, so a shift of under 0.1 eV means little. Searching 61 defects again, with three times the random moves, found a lower state at 7 of their 183 stable charges (4%).", "notes": ["In our tests on a few gas molecules, the frozen core of this PAW file for P made P 2p shifts about 8% larger than all-electron ΔSCF's in PySCF."], "lines": [{"line": "P 2p", "atom": "P1", "which": "the defect's own P", "neighbours_in_r²SCAN": "4 Ga at 2.20 to 2.21 Å", "Bader_charge_in_r²SCAN_e": -1.05, "against": "the line of P_Ga(+2) in the same crystal", "shift_eV": {"r²SCAN": -6.15, "HSE06": -6.3, "PBEsol": -5.73}, "agreement_between_methods": "The three methods agree on the sign. They span 0.57 eV, or 9% of their mean size.", "parts_in_r²SCAN_eV": {"initial_state": -5.71, "screening": -0.44}, "alignment_and_images_included_in_r²SCAN_eV": -0.6, "reference_sites_in_r²SCAN": [{"neighbours": "4 N at 1.69 to 1.70 Å", "Bader_charge_e": 3.33}]}, {"line": "Ga 2p", "atom": "Ga3", "which": "the Ga whose bonds the defect changes most, or one of several such, which is on or near a site of its own, 2.2 Å from the nearest part of the defect", "neighbours_in_r²SCAN": "3 N at 1.94 Å and 1 P at 2.20 Å", "Bader_charge_in_r²SCAN_e": 1.43, "against": "the line of Ga in the perfect crystal", "shift_eV": {"r²SCAN": -0.14, "HSE06": -0.14, "PBEsol": -0.13}, "agreement_between_methods": "The three methods agree on the sign. They span 0.01 eV, or 7% of their mean size.", "parts_in_r²SCAN_eV": {"initial_state": 0.1, "screening": -0.24}, "alignment_and_images_included_in_r²SCAN_eV": 0.06, "reference_sites_in_r²SCAN": [{"neighbours": "4 N at 1.95 Å", "Bader_charge_e": 1.61}]}, {"line": "N 1s", "atom": "N7", "which": "of the N at and around the defect, the one with the largest initial-state shift, which is on or near a site of its own, 3.3 Å from the nearest part of the defect", "neighbours_in_r²SCAN": "4 Ga at 1.93 to 1.95 Å", "Bader_charge_in_r²SCAN_e": -1.61, "against": "the line of N in the perfect crystal", "shift_eV": {"r²SCAN": -0.06, "HSE06": -0.06, "PBEsol": -0.06}, "agreement_between_methods": "The three methods agree that it's within 0.1 eV of zero. They span 0.00 eV.", "parts_in_r²SCAN_eV": {"initial_state": -0.05, "screening": -0.01}, "alignment_and_images_included_in_r²SCAN_eV": 0.06, "reference_sites_in_r²SCAN": [{"neighbours": "4 Ga at 1.95 Å", "Bader_charge_e": -1.61}]}], "structure_in_r²SCAN": {"shape": "One P lies on a 4-fold site of N, with 4 Ga at 2.20 to 2.21 Å.", "largest_force_eV_per_Å": 0.03, "triplet_above_the_closed_shell_at_this_structure_and_k_point_eV": 3.08, "nearest_and_most_shifted_atoms": {"columns": "atom, x, y and z (Å from the defect's middle), Bader charge (e), and initial-state shift (eV; Ga 2p, N 1s and P 2p) from its own site in the perfect crystal, or for one of the defect's own atoms from its reference", "rows": ["P1 0.000 0.000 0.000 -1.05 -5.71", "Ga2 1.795 1.032 0.747 +1.43 +0.09", "Ga3 -1.796 1.032 0.744 +1.43 +0.10", "Ga4 -0.003 -2.072 0.744 +1.44 +0.09", "Ga5 -0.002 0.000 -2.211 +1.45 +0.09", "Ga6 -0.006 -0.003 3.215 +1.63 +0.11", "N7 1.633 0.941 -2.655 -1.61 -0.05", "N8 -0.001 -1.886 -2.657 -1.61 -0.05", "N9 -1.636 0.941 -2.657 -1.61 -0.04", "N10 -1.636 2.820 0.017 -1.61 -0.01", "N11 1.640 2.820 0.021 -1.61 -0.01", "N12 -1.631 -2.826 0.014 -1.61 -0.01", "N13 1.624 -2.830 0.018 -1.61 -0.01", "N14 3.267 0.006 0.019 -1.61 -0.01", "N15 -3.268 0.005 0.015 -1.61 +0.00", "N16 1.629 0.940 2.677 -1.61 -0.01", "Ga17 -3.185 -1.836 0.659 +1.62 +0.05"]}, "references": {"P_Ga(+2)": "One P lies on a 4-fold site of Ga, with 4 N at 1.69 to 1.70 Å."}, "primitive_cell_Å": ["3.1839 0.0000 0.0000", "-1.5920 2.7574 0.0000", "0.0000 0.0000 5.1846"], "supercell_matrix": [[3, -1, 1], [-2, -3, 2], [1, -2, -2]], "nearest_image_Å": 12.6}, "run_times": ["r²SCAN relaxation in VASP, with core levels and a triplet's single point, 2 runs (156 atoms): 953 to 1,417 s each on 16 vCPUs (AMD EPYC).", "r²SCAN relaxation of the perfect cell in VASP, with core levels (156 atoms): 701 s on 16 vCPUs (AMD EPYC).", "r²SCAN single point in VASP, and its Bader charges in critic2, 3 runs (156 atoms): 473 to 612 s each on 16 vCPUs (AMD EPYC).", "r²SCAN single points without a core hole and with each, in VASP, from a semilocal warm-up, 4 runs (156 atoms): 570 to 1,376 s each on 16 vCPUs (AMD EPYC).", "HSE06 single point without a core hole, in VASP, from a semilocal warm-up, 3 runs (156 atoms): 2,186 to 3,015 s each on 16 vCPUs (AMD EPYC, Intel Xeon).", "HSE06 single point with a core hole, in VASP, from a semilocal warm-up, 6 runs (156 atoms): 1,786 to 3,425 s each on 16 vCPUs (AMD EPYC, Intel Xeon).", "PBEsol single points without a core hole and with each, in VASP, from a semilocal warm-up, 4 runs (156 atoms): 486 to 920 s each on 16 vCPUs (AMD EPYC).", "PBEsol single point without a core hole, in VASP, from a semilocal warm-up (156 atoms): 181 s on 16 vCPUs (Intel Xeon)."]}